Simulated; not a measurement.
{"formula": "Mg8Pt2Au", "space_group": "C2/m", "property": "Bader charges", "method": {"name": "r²SCAN, with Bader's analysis of the density", "program": "our DFT code", "known_error": "In our tests on over 100 crystals, our DFT code's and VASP's mean charges of an element differed by 0.01 e in the median, and by about 0.3 e at most, in perchlorates, where our DFT code's match a calculation with all the electrons."}, "notes": ["Sites are numbered by element in the order of the structure's list, and are given only where an element's atoms differ by 0.05 e or more.", "A Bader charge is not an oxidation state: in a salt it's usually smaller, and in an alloy it also counts how the atoms share the space.", "Our own script averages the atoms' charges, and gives any maximum of the density on a bond between two like atoms of a non-metal or metalloid to those atoms.", "Electrons between the atoms, as in an electride, count as an atom's unless the density has a maximum there.", "The values leave out spin–orbit coupling."], "structure": {"cell": {"a": 15.508, "b": 4.462, "c": 6.474, "beta": 111.71}, "sites": [["Mg", "4i", 0.1038, 0, 0.4506], ["Mg", "4i", 0.1696, 0, 0.9413], ["Mg", "4i", 0.3045, 0, 0.7139], ["Mg", "4i", 0.4755, 0, 0.2328], ["Pt", "4i", 0.3197, 0, 0.3172], ["Au", "2a", 0, 0, 0]], "relaxed_in": "r²SCAN", "starting_structure": "a calculated one from the Alexandria database"}, "values": {"mean_charges_e": {"Mg": 1.48, "Pt": -4.16, "Au": -3.54}, "charges_of_unlike_sites_e": {"Mg1": 1.45, "Mg2": 1.52, "Mg3": 1.48, "Mg4": 1.48}, "mean_basin_volumes_Å3": {"Mg": 7.2, "Pt": 50.3, "Au": 49.7}}, "ground_state": {"method": "r²SCAN", "program": "our DFT code", "energy_above_hull_meV_per_atom": 24, "magnetic_order": "none"}, "run_times": {"this_property": ["Our DFT code, r²SCAN single point with Bader charges (11 atoms, 450 k-points): 15 s on 16 vCPUs (AMD EPYC)."]}}